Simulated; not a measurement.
{"formula": "BiAl2Se4", "space_group": "P4/nnc", "property": "lattice thermal conductivity", "of": {"temperature_K": 600}, "method": {"name": "the phonons' Boltzmann equation with three-phonon, four-phonon and isotope scattering, and wave-like tunnelling between branches, on forces from r²SCAN+rVV10", "program": "The DFT code, phono3py 4.13 and FourPhonon 1.3, with our own scripts for the force constants", "known_error": "In our test of r²SCAN near 300 K on 44 crystals that are bonded in three dimensions, it lay typically 13% above single crystals' measured values and 50% above polycrystals', and one in ten was off by a factor of 2."}, "notes": ["The crystal is taken as perfectly ordered, and any mixing of its elements on one kind of site, as in a solid solution, would usually lower the conductivity, and greatly if their masses differ widely.", "The conductivity is a mean over directions, for the perfect lattice as it is at 0 K, whether or not that survives to this temperature.", "The force constants were fitted to the forces in 50 randomly displaced supercells, with Born charges found by perturbation theory with r²SCAN.", "The strongest bonds set the cubic forces' share, which says little of a loosely held atom.", "The carriers' medians are weighted by the heat that each mode carries, and that of the free path needn't be the product of the other two. These medians follow whichever modes still carry the heat, so more scattering can raise them.", "The carriers' speed along a direction is only its part that way, and the figures that name no direction are of the mean.", "Branches are counted from the lowest at each wavevector.", "The phonons' mesh has 245 wavevectors, and a listed mode's share of the heat is that of all its equivalent wavevectors together. The modes nearest Γ also stand for the longer waves that the mesh misses, so their shares, and those of the lowest frequencies, depend on the mesh.", "Tunnelling between branches is in the conductivity, and is left out of the shares of the heat and of the medians.", "The grains' walls are taken to scatter every phonon. The values by axis within one grain have the bulk crystal's tunnelling.", "Wavevectors q are in the reciprocal axes of the conventional cell.", "The vibrations are calculated without spin–orbit coupling, which can shift them with such heavy atoms.", "The remaining notes are on the crystal's structure and ground state.", "Without spin–orbit coupling, the gap in r²SCAN+rVV10 of a compound of Pb, Bi or Po can be far wider than the real one, as it is in PbTe and Bi₂Te₃.", "With spin–orbit coupling a gap in r²SCAN+rVV10 is usually too narrow, so it needn't be nearer the real one than the gap without."], "caution": "Some of these results are doubtful; see the notes after them.", "values": {"conductivity_W_per_m_K": 1.6, "conductivity_by_axis_W_per_m_K": {"a": 1.2, "b": 1.2, "c": 2.5}, "isotopically_pure_conductivity_W_per_m_K": 1.7, "conductivity_in_100_nm_grains_W_per_m_K": 1.2, "conductivity_by_axis_within_one_100_nm_grain_W_per_m_K": {"a": 0.84, "b": 0.84, "c": 1.9}, "frequency_below_which_heat_is_carried_in_100_nm_grains_cm-1": {"50%": 38, "90%": 166}, "percent_of_heat_by_the_lowest_three_branches_in_100_nm_grains": 48, "lattice_thermal_diffusivity_mm2_per_s": 1.1, "isochoric_heat_capacity_MJ_per_m3_K": 1.5, "heat_carriers": {"median_free_path_nm": 28, "median_speed_km_per_s": 1.8, "median_lifetime_ps": 20, "percent_of_heat_capacity_that_carries_half_the_heat": 0.75}, "heat_carriers_along_the_best_direction": {"median_speed_km_per_s": 1.8, "median_lifetime_ps": 12, "percent_of_heat_capacity_that_carries_half_the_heat": 0.76}, "heat_carriers_along_the_worst_direction": {"median_speed_km_per_s": 1.2, "median_lifetime_ps": 26, "percent_of_heat_capacity_that_carries_half_the_heat": 0.33}, "frequency_below_which_heat_is_carried_cm-1": {"50%": 28, "90%": 149}, "percent_of_heat_by_frequency_cm-1": {"0 to 20": 23, "20 to 40": 44, "40 to 60": 5, "60 to 80": 7, "80 to 100": 5, "100 to 120": 2, "120 to 140": 3, "140 to 160": 3, "160 to 180": 2, "180 to 200": 1, "over 200": 4}, "percent_of_heat_by_branch": {"1": 17, "2": 23, "3": 22, "4": 4, "5": 3, "6": 1, "7 to 84": 29}, "modes_that_carry_the_most_heat": [{"branch": 3, "at": "q = (1/7, 0, 1/5)", "equivalent_wavevectors": 8, "frequency_cm-1": 26, "speed_km_per_s": 2.8, "lifetime_ps": 35, "percent_of_heat": 5.4}, {"branch": 3, "at": "q = (0, 0, 1/5)", "equivalent_wavevectors": 2, "frequency_cm-1": 22, "speed_km_per_s": 3.6, "lifetime_ps": 78, "percent_of_heat": 5.1}, {"branch": 3, "at": "q = (1/7, 0, 0)", "equivalent_wavevectors": 4, "frequency_cm-1": 19, "speed_km_per_s": 2.9, "lifetime_ps": 40, "percent_of_heat": 4.0}, {"branch": 2, "at": "q = (1/7, 0, 1/5)", "equivalent_wavevectors": 8, "frequency_cm-1": 18, "speed_km_per_s": 2.1, "lifetime_ps": 50, "percent_of_heat": 4.0}, {"branch": 2, "at": "q = (1/7, 0, 0)", "equivalent_wavevectors": 4, "frequency_cm-1": 12, "speed_km_per_s": 1.9, "lifetime_ps": 83, "percent_of_heat": 3.8}, {"branch": 3, "at": "q = (1/7, 1/7, 1/5)", "equivalent_wavevectors": 8, "frequency_cm-1": 30, "speed_km_per_s": 2.4, "lifetime_ps": 26, "percent_of_heat": 2.7}, {"branch": 2, "at": "q = (1/7, 1/7, 1/5)", "equivalent_wavevectors": 8, "frequency_cm-1": 21, "speed_km_per_s": 1.9, "lifetime_ps": 40, "percent_of_heat": 2.4}, {"branch": 1, "at": "q = (1/7, 0, 1/5)", "equivalent_wavevectors": 8, "frequency_cm-1": 14, "speed_km_per_s": 1.6, "lifetime_ps": 45, "percent_of_heat": 2.2}], "heat_capacity_weighted_anharmonic_linewidth_percent_of_frequency": 2.8, "cubic_forces_at_classical_thermal_displacements_percent_of_harmonic": 24, "four_phonon_percent_of_heat_carrying_phonons_scattering": 12, "tunnelling_percent_of_conductivity": 11}, "structure": {"origin_choice": 2, "cell": {"a": 7.793, "c": 12.445}, "sites": [["Bi", "4e", 0.25, 0.25, 0.1235], ["Al", "4c", 0.25, 0.75, 0.75], ["Al", "4d", 0.25, 0.75, 0], ["Se", "16k", 0.0785, 0.5893, 0.1253]], "relaxed_in": "r²SCAN+rVV10", "starting_structure": "a calculated one from the Materials Project"}, "ground_state": {"method": "r²SCAN+rVV10", "program": "dft", "energy_above_hull_meV_per_atom": 0, "magnetic_order": "none"}, "notes_on_the_results": {"notes": ["The conductivity would be 14% higher without four-phonon scattering, and unchanged in the relaxation-time approximation.", "Our own correction for the longest sound waves, which phono3py's mesh samples poorly, gives 13% of the conductivity.", "Tunnelling isn't calculated again for the mean values without four-phonon scattering, with one isotope of each element and in grains, but is held at 0.18 W/(m K).", "By the fitted force constants, the lowest optical mode at Γ is 34 cm⁻¹, moving the atoms mostly perpendicular to c, with 60% of its kinetic energy on Bi and 36% on Se; and the lowest mode of the waves that double the cell, at Z, is 24 cm⁻¹, moving the atoms mostly perpendicular to c, with 47% of its kinetic energy on Bi and 46% on Se. Under 40 cm⁻¹ the fit can be off by tens of cm⁻¹, and can hide a weak instability.", "A separate calculation of its harmonic spectrum, by frozen waves, found no imaginary mode at its own wavevectors.", "The remaining notes are on the crystal's structure and ground state.", "The ground state's band edges weren't searched for again with spin–orbit coupling, so its gap with that may be too wide."]}, "run_times": {"this_property": ["Drawing of randomly displaced supercells: 2 s on 4 vCPUs (AMD EPYC).", "r²SCAN+rVV10 single point, 54 runs: from 21 s (112 atoms, 2 k-points) to 2.2 min (140 atoms, 2×2×2 k-mesh) on 16 vCPUs (AMD EPYC), summing to 43 min.", "r²SCAN DFPT permittivity and Born charges with their ground state (28 atoms, 36 k-points, further k-points of its own for the field's response): 85 s on 4 vCPUs (AMD EPYC 9R45).", "phono3py and FourPhonon, phonon Boltzmann transport with three-phonon scattering and randomly sampled four-phonon processes, after a fit of force constants to given forces (28 atoms, 245 three-phonon q-points): 9.7 min on 16 vCPUs (Intel Xeon).", "Together these used 14 vCPU-hours."]}}